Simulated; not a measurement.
{"formula": "RbNa3Cu2P2", "space_group": "Pm", "property": "electric field gradients and quadrupole couplings", "method": {"name": "r²SCAN", "program": "dft", "known_error": "In our tests on 74 crystals, 83 quadrupole couplings of various elements lay typically 10% from the measured ones, and within 25% four times in five, though small ones can be far off."}, "notes": ["The gradients are for atoms at rest. Vzz is the tensor's principal value of largest size. A coupling is the size of eQVzz/h, for the isotope's tabulated quadrupole moment Q (Stone, IAEA, INDC(NDS)-0833, 2021). A site's number counts its element's sites in the structure's order."], "caution": "Some of these results are doubtful; see the notes after them.", "values": {"sites": {"Rb": {"Vzz_1e21_V_per_m2": -4.17, "asymmetry": 0.23, "isotope": "87Rb", "quadrupole_coupling_size_MHz": 13.5, "highest_NQR_line_MHz": 6.8}, "Na1": {"Vzz_1e21_V_per_m2": 0.44, "asymmetry": 0.17, "isotope": "23Na", "quadrupole_coupling_size_MHz": 1.11, "highest_NQR_line_MHz": 0.556}, "Na2": {"Vzz_1e21_V_per_m2": -0.4, "asymmetry": 0.28, "isotope": "23Na", "quadrupole_coupling_size_MHz": 1.0, "highest_NQR_line_MHz": 0.506}, "Na3": {"Vzz_1e21_V_per_m2": 0.55, "asymmetry": 0.5, "isotope": "23Na", "quadrupole_coupling_size_MHz": 1.39, "highest_NQR_line_MHz": 0.722}, "Cu": {"Vzz_1e21_V_per_m2": -9.91, "asymmetry": 0.18, "Vzz_axis": "towards a neighbouring P", "isotope": "63Cu", "quadrupole_coupling_size_MHz": 52.7, "highest_NQR_line_MHz": 26.5}, "P1": {"Vzz_1e21_V_per_m2": -3.03, "asymmetry": 0.02}, "P2": {"Vzz_1e21_V_per_m2": 1.81, "asymmetry": 0.99}}}, "structure": {"cell": {"a": 5.54, "b": 5.294, "c": 6.28, "beta": 105.9}, "sites": [["Rb", "1a", 0, 0, 0], ["Na", "1a", 0.3613, 0, 0.6753], ["Na", "1b", 0.1046, 0.5, 0.3768], ["Na", "1b", 0.746, 0.5, 0.6713], ["Cu", "2c", 0.5637, 0.2573, 0.1884], ["P", "1a", 0.777, 0, 0.4531], ["P", "1b", 0.3497, 0.5, 0.9108]], "relaxed_in": "r²SCAN", "starting_structure": "a calculated one from the Open Quantum Materials Database"}, "ground_state": {"method": "r²SCAN", "program": "dft", "energy_above_hull_meV_per_atom": 54, "magnetic_order": "none"}, "notes_on_the_results": {"notes": ["By Löwdin's projections, Cu's d orbitals hold 9.79 electrons, and dxy + dx²−y² − (dxz + dyz)/2 − dz² is +0.14, with z along the axis of Vzz. These counts move charge from anions to cations, so they compare only between sites with like neighbours, and to about 0.03 electron. A positive imbalance makes Vzz more positive, but uneven p orbitals, which aren't counted, often outweigh it.", "Where the asymmetry is near 1, Vzz's sign and axis say little.", "The remaining notes are on the crystal's structure and ground state.", "At its size, the gap in r²SCAN is typically 20 to 40% too narrow, by our tests, and can be under half the real one."]}, "run_times": {"this_property": ["r²SCAN single point with electric field gradients (8 atoms, 210 k-points): 22 s on 4 vCPUs (Intel Xeon).", "r²SCAN single point (8 atoms, 210 k-points): 22 s on 4 vCPUs (Intel Xeon).", "Together these used 2.9 vCPU-minutes."]}}